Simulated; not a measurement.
{"step": "Al(C2H5)* → Al* + C2H5*", "face": "θ-CuAl₂(101)", "about": "Part of a network of reactions for the thermal atomic layer deposition of CuAl2 on itself. The slab was cut from the crystal at rev-vdW-DF2's lattice (a = 6.044, c = 4.870 Å), and is 6.3 Å thick, with its lowest 42% of atoms held and Al and Cu outermost. In rev-vdW-DF2 its surface energy is 20% above that of the lowest face that was tried, (001), at chemical potentials midway between those of the film's equilibria with its two neighbouring solids. In rev-vdW-DF2's tests of this slab with Cl, CO and an adatom, a finer k-mesh than the energies' moved an energy of adsorption by up to 0.03 eV (2.5%), a wider cell (where the site was the same) by 0.01 eV (1.1%), and more held layers by 0.11 eV (10.4%), where the percentages are of those energies' mean size. By rev-vdW-DF2's static energies this ending would take up more Al even at the film's Al-poor limit, so a lone fragment here binds to a face that would probably be partly covered. The film is taken to be this form of the crystal, though it may grow in another, or be amorphous.", "method": "Plane-wave PAW DFT in our DFT code. rev-vdW-DF2 made the structures and vibrations, from starts that learned potentials proposed, and r²SCAN+rVV10, optB88-vdW and RPBE are single points on those structures. optB88-vdW is close kin to rev-vdW-DF2, so their agreement shows little, and RPBE has no dispersion, so it binds large fragments too weakly. A star marks what is adsorbed. Each fragment is alone in its cell on a clean face, where a film that grows is crowded and rough. Energies are electronic, with no zero-point energy unless they say so. The slab is Al48Cu24, with its lowest 30 atoms held, in a cell of 1.41 nm² by 25 Å, with a dipole correction. Its k-mesh is 2×2 shifted for structures and 3×3 shifted for energies, which are extrapolated from a Gaussian smearing of 0.2 eV. Each energy had a search for lower electronic states. rev-vdW-DF2's also tested for a magnet, and the other methods have spin only where it found one. Wavenumbers are with the slab held still, so by the reduced mass the stretch of a bond to one of its atoms is too low, by up to about half where that atom is much the lighter. Reactants and products are each at their lowest found, and apart, from runs that aren't among those timed here. Atoms count as bonded within 1.22 times the sum of their covalent radii plus 0.1 Å, and hollows of different stacking aren't told apart.", "search": "The learned potential PET-MAD began 18 scans and 40 guesses with the bonds half made, and refined the lowest, which it also tried at 24 other places. Another learned potential climbed from 32 copies of the lowest tops. DFT tried 3 of the lowest paths, and a lower one may exist. Moves between sites and conformers are taken to be faster than the step. One calculator jumped between all these structures, which is the likely cause of any warning on its trajectory's energy.", "known_errors": ["Against 15 barriers of small molecules on Ru, Rh, Ir and NiAl, derived from measurements (three are those of functionals that match molecular beams, one of them RPBE), the mean absolute error was 0.41 eV (46% of the mean size) in rev-vdW-DF2, 0.50 (55%) in r²SCAN+rVV10, 0.35 (39%) in optB88-vdW and 0.16 (18%) in RPBE. On average rev-vdW-DF2 put the 7 from the gas 0.56 eV (77%) too low, the 5 splittings on the surface 0.29 eV (31%) too low and the 3 recombinations 0.28 eV (22%) too high. In rev-vdW-DF2, 29 differences between them of over 0.2 eV (0.87 on average) were 58% off, and 86% had the right sign. So rev-vdW-DF2 missed our pass mark (0.2 eV and 25%, with differences under 50% off and 85% right in sign). RPBE met it. Trends between faces are barely tested. No measured case had a halogen, a precursor or a large ligand, or was on Mo or a silicide.", "In all 26 whole reactions that were checked against tabulated enthalpies (of metal halides, carbonyls and RuO₄), all four methods put the way from the gaseous precursor to the film too far uphill, by a mean 1.6 to 1.9 eV a molecule (47% to 57% of the mean size). Their spread doesn't show this error, and how it's shared among the steps is unknown.", "A random 162 steps were searched again on PET-MAD alone, about three times as hard and from another seed. In rev-vdW-DF2 its top was over 0.1 eV lower (about 14% of a typical barrier) in 24, and that much higher in 11. Only 10 of the lower ones were converged saddles that lead to the products, and those were at most 0.5 eV lower.", "As a test of the program alone, VASP made r²SCAN+rVV10 single points on the same structures for 1099 steps of smaller fragments without spin. Its barriers differed from our DFT code's by a mean 0.004 eV (0.6% of their mean size), and by at most 0.03."], "outcome": "The top is a saddle that was converged on DFT's forces, with a negative curvature along its mode. DFT relaxations from its two sides gave the structures before and after it. Those could stop at 0.05 eV/Å, so either may be a shelf and no true minimum.", "top_above_the_reactants_eV": {"rev-vdW-DF2": 0.75, "r²SCAN+rVV10": 0.78, "optB88-vdW": 0.77, "RPBE": 0.95, "range": "0.20 eV, 25% of their mean size (0.03 eV without RPBE)"}, "reaction_energy_eV": {"rev-vdW-DF2": 0.07, "r²SCAN+rVV10": -0.01, "optB88-vdW": 0.07, "RPBE": 0.21, "range": "0.22 eV, of values near zero (0.08 eV without RPBE)", "signs": "too near zero to tell"}, "rates": {"about": "By transition-state theory, at kT/h over the highest in free energy of the top and the two sides, with no tunnelling, diffusion or count of equivalent paths. Where two fragments meet, a constant is per site, and is to be multiplied by both coverages. The adsorbate's atoms vibrate harmonically on a rigid slab, with imaginary modes and those under 50 cm⁻¹ raised to that, which understates the entropy of what is loosely bound.", "°C": [200, 300, 400], "forward": {"rev-vdW-DF2_zero_point_change_to_the_top_eV": -0.04, "rev-vdW-DF2_prefactor_over_the_top_at_300_°C_per_s": "9.2e+11", "log10_rate_constant_per_s": {"rev-vdW-DF2": [4.4, 5.7, 6.7], "r²SCAN+rVV10": [4.0, 5.4, 6.4], "optB88-vdW": [4.1, 5.5, 6.5], "RPBE": [2.2, 4.0, 5.2], "range": [2.2, 1.7, 1.5], "range_without_RPBE": [0.4, 0.3, 0.3]}}, "backward": {"rev-vdW-DF2_zero_point_change_to_the_top_eV": -0.03, "rev-vdW-DF2_prefactor_over_the_top_at_300_°C_per_s": "2.0e+12", "log10_rate_constant_per_s": {"rev-vdW-DF2": [5.4, 6.6, 7.5], "r²SCAN+rVV10": [4.1, 5.5, 6.6], "optB88-vdW": [5.1, 6.4, 7.3], "RPBE": [4.7, 6.1, 7.0], "range": [1.3, 1.1, 0.9], "range_without_RPBE": [1.3, 1.1, 0.9]}}}, "in_rev-vdW-DF2": {"apart": {"Al(C2H5)*": "Al to 5 Al and 1 Cu", "Al*": "Al to 5 Al and 1 Cu", "C2H5*": "C to 1 Al"}, "along_the_path": {"before": {"eV_against_the_top_on_the_structures_mesh": -0.74, "parting_Al1–C2_Å": 1.99, "bonded": "Al to 5 Al and 1 Cu"}, "top": {"eV_against_the_top_on_the_structures_mesh": 0.0, "parting_Al1–C2_Å": 2.34, "bonded": "Al to 5 Al and 1 Cu; C to 1 Al"}, "after": {"eV_against_the_top_on_the_structures_mesh": -0.54, "parting_Al1–C2_Å": 3.98, "bonded": "Al to 5 Al and 1 Cu; C to 1 Al"}}, "at_the_top": {"bonds_to_the_slab_Å": {"Al1–Cu(s)": [2.55], "Al1–Al(s)": [2.69, 2.71, 2.77, 2.89, 2.96], "C2–Al(s)": [2.15]}, "own_bonds_Å": {"Al1–C2": 2.34, "C2–H3": 1.11, "C2–H4": 1.12, "C2–C5": 1.53, "C5–H6": 1.1, "C5–H7": 1.1, "C5–H8": 1.1}, "bader_charge_e": -0.32, "bader_charges_e": {"Al1": 0.47, "C2": -0.82, "H3": -0.01, "H4": 0.01, "C5": 0.02, "H6": 0.01, "H7": 0.0, "H8": -0.01}, "work_function_eV": {"clean": 4.6, "with_it": 4.2}, "d_band_centre_of_the_bonded_atoms_when_clean_eV": -3.3, "largest_move_of_a_slab_atom_Å": 0.13, "wavenumbers_cm-1": "84i 72 88 136 167 190 231 243 347 446 846 922 973 1144 1179 1357 1362 1432 1436 2806 2857 2917 2977 2989", "structure_Å": "Al1 0.00 0.00 0.79; C2 0.78 1.80 2.06; H3 1.20 0.89 2.53; H4 1.66 2.48 2.14; C5 -0.40 2.35 2.88; H6 -0.74 3.32 2.47; H7 -0.12 2.51 3.93; H8 -1.26 1.67 2.85; Al(s) 0.22 0.31 -1.96; Al(s) -1.81 1.82 -0.70; Al(s) 1.25 -2.17 -0.67; Cu(s) 2.27 0.13 -0.37; Al(s) 0.86 2.43 0.00; Al(s) -2.11 -1.52 0.04"}}, "run_times": ["a search for a fragment's poses with the learned potential PET-MAD (80 atoms): 370 s on 16 vCPUs (AMD EPYC).", "a search for a step's saddles with the learned potential PET-MAD (80 atoms): 621 s on 16 vCPUs (AMD EPYC).", "rev-vdW-DF2 search for a saddle and its ends in our DFT code, with the learned potential PET-MAD choosing the steps, 2 runs (80 atoms): 583 to 930 s each on 16 vCPUs (AMD EPYC, Intel Xeon).", "rev-vdW-DF2 relaxation of a slab in our DFT code (72 atoms): 53 s on 16 vCPUs (Intel Xeon).", "rev-vdW-DF2 single point on a slab in our DFT code, with a search for lower electronic states, 3 runs (72 to 80 atoms): 18 to 439 s each on 16 vCPUs (AMD EPYC, Intel Xeon).", "r²SCAN+rVV10 single point on a slab in our DFT code, with a search for lower electronic states, 2 runs (72 to 80 atoms): 302 to 322 s each on 16 vCPUs (Intel Xeon).", "optB88-vdW single point on a slab in our DFT code, with a search for lower electronic states, 2 runs (72 to 80 atoms): 32 to 173 s each on 16 vCPUs (Intel Xeon).", "RPBE single point on a slab in our DFT code, with a search for lower electronic states, 2 runs (72 to 80 atoms): 27 to 59 s each on 16 vCPUs (AMD EPYC, Intel Xeon).", "searches for saddles and their ends with a learned potential, and not DFT (80 atoms): 46 s on one shared H100.", "rev-vdW-DF2 force constants of an adsorbate by finite differences in our DFT code, 2 runs (80 atoms): 311 to 756 s each on 16 vCPUs (AMD EPYC, Intel Xeon)."]}